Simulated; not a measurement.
{"formula": "BaAl2", "space_group": "P6/mmm", "property": "plasma frequency and Fermi velocity", "method": {"name": "r²SCAN", "program": "The DFT code and BoltzTraP2 26.3.1", "known_error": "In our tests on 28 metals, its plasma frequencies missed the measured ones by 13% in the median and were mostly too high, most of all in the magnets Fe and FeSn, at 1.7 and 2.6 times the measured."}, "notes": ["BoltzTraP2 interpolated the bands from 168 irreducible k-points. The sums over the Fermi surface are at 300 K, without spin–orbit coupling. The plasma frequency is Drude's, unscreened. All electrons are taken to have one mean free path λ, which isn't calculated. Correlations that make electrons heavier are left out."], "caution": "The crystal's structure or ground state is in some doubt; see the notes after the results.", "values": {"plasma_frequency_eV": 2.72, "rms_fermi_velocity_1e5_m_per_s": 3.86, "resistivity_times_mean_free_path_1e-16_ohm_m2": 29.0, "lowest_plasma_frequency_eV": 1.54, "highest_plasma_frequency_eV": 3.14, "resistivity_times_mean_free_path_along_best_axis_1e-16_ohm_m2": 22.1, "resistivity_times_mean_free_path_along_worst_axis_1e-16_ohm_m2": 75.9}, "structure": {"cell": {"a": 4.576, "c": 5.242}, "sites": [["Ba", "1a", 0, 0, 0], ["Al", "2d", "1/3", "2/3", 0.5]], "relaxed_in": "r²SCAN", "starting_structure": "a calculated one from the Alexandria database"}, "ground_state": {"method": "r²SCAN", "program": "dft", "energy_above_hull_meV_per_atom": 33, "magnetic_order": "none"}, "notes_on_the_results": {"notes": ["The plasma frequency is 3.14 eV in the ab plane and 1.54 along c, with a root mean square of 2.72. On their own k-mesh, these sums have 0.60 states per eV and atom at the Fermi level.", "The resistivity times λ is 22.1 × 10⁻¹⁶ Ω m² in the ab plane and 75.9 along c, with a harmonic mean of 29.0.", "The remaining notes are on the crystal's structure and ground state.", "Another structure of this formula, one built by analogy with a form of SrAl₂, in space group P4/nmm, lies 27 meV per atom below the crystal."]}, "run_times": {"this_property": ["r²SCAN single point with band energies, 3 runs (3 atoms, 648 k-points): from 9 s (bands at 70 k-points) to 13 s (bands at 320 k-points) on 4 vCPUs (Intel Xeon), summing to 33 s.", "BoltzTraP2, band interpolation and Boltzmann transport, 2 runs (3 atoms, 4 bands): 4 s (168 irreducible k-points) and 7 s (70 irreducible k-points) on 4 vCPUs (AMD EPYC).", "Together these used 2.9 vCPU-minutes."]}}